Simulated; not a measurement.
{"formula": "C8H5BF3IO4", "space_group": "P-1", "property": "Bader charges", "method": {"name": "r²SCAN+rVV10, with Bader's analysis of the density", "program": "our DFT code", "known_error": "In our tests on over 100 crystals, our DFT code's and VASP's mean charges of an element differed by 0.01 e in the median, and by about 0.3 e at most, in perchlorates, where our DFT code's match a calculation with all the electrons."}, "notes": ["Sites are numbered by element in the order of the structure's list, and are given only where an element's atoms differ by 0.05 e or more.", "A Bader charge is not an oxidation state: in a salt it's usually smaller, and in an alloy it also counts how the atoms share the space.", "Our own script averages the atoms' charges, and gives any maximum of the density on a bond between two like atoms of a non-metal or metalloid to those atoms.", "The values leave out spin–orbit coupling.", "The remaining notes are on the crystal's structure and ground state.", "In a crystal of molecules, the gap in r²SCAN+rVV10 was typically 35 to 45% narrower than by G₀W₀ in our tests."], "caution": "The crystal's structure or ground state is in some doubt; see the notes after the results.", "values": {"mean_charges_e": {"C": 0.33, "H": 0.21, "B": 2.3, "O": -1.3, "I": 1.23, "F": -0.67}, "charges_of_unlike_sites_e": {"C1": 0.01, "C2": -0.35, "C3": -0.6, "C4": 1.91, "C5": 1.81, "C6": -0.03, "C7": -0.04, "C8": -0.04, "H1": 0.64, "H2": 0.11, "H3": 0.09, "H4": 0.09, "H5": 0.1, "O1": -1.44, "O2": -1.24, "O3": -1.36, "O4": -1.17}, "mean_basin_volumes_Å3": {"C": 9.6, "H": 5.3, "B": 2.0, "O": 16.8, "I": 27.8, "F": 15.2}}, "structure": {"cell": {"a": 5.37, "b": 7.142, "c": 13.536, "alpha": 89.67, "beta": 88.5, "gamma": 107.39}, "sites": [["C", "2i", 0.0363, 0.2093, 0.1951], ["C", "2i", 0.0426, 0.804, 0.7064], ["C", "2i", 0.1059, 0.3015, 0.3688], ["C", "2i", 0.1874, 0.7907, 0.0772], ["C", "2i", 0.2643, 0.829, 0.1866], ["C", "2i", 0.284, 0.336, 0.1714], ["C", "2i", 0.351, 0.4296, 0.3417], ["C", "2i", 0.4406, 0.4459, 0.2439], ["H", "2i", 0.0182, 0.3069, 0.619], ["H", "2i", 0.0854, 0.8758, 0.861], ["H", "2i", 0.3537, 0.3471, 0.0952], ["H", "2i", 0.367, 0.4569, 0.7761], ["H", "2i", 0.4738, 0.5126, 0.3985], ["B", "2i", 0.0134, 0.7403, 0.5245], ["O", "2i", 0.1111, 0.3487, 0.5561], ["O", "2i", 0.0984, 0.7716, 0.2527], ["O", "2i", 0.2524, 0.8798, 0.5169], ["O", "2i", 0.4942, 0.0748, 0.8064], ["I", "2i", 0.4019, 0.9929, 0.6493], ["F", "2i", 0.0638, 0.3112, 0.9302], ["F", "2i", 0.2282, 0.9618, 0.0282], ["F", "2i", 0.3311, 0.691, 0.0313]], "relaxed_in": "r²SCAN+rVV10", "starting_structure": "a measured one from the Crystallography Open Database"}, "ground_state": {"method": "r²SCAN+rVV10", "program": "our DFT code", "energy_above_hull_meV_per_atom": 388, "magnetic_order": "none"}, "notes_on_the_results": {"notes": ["The remaining notes are on the crystal's structure and ground state.", "The crystal's relaxation moved far from the starting structure.", "Its volume ends 8% smaller and its cell's b ends 10% shorter than in the measured structure from which it began. The calculation leaves out thermal and zero-point expansion."]}, "run_times": {"this_property": ["Our DFT code, r²SCAN+rVV10 single point with Bader charges (44 atoms, 96 k-points): 33 s on 16 vCPUs (AMD EPYC)."]}}